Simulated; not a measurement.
{"formula": "K2Zn(SO4)2", "space_group": "P2_1/c", "property": "electric field gradients and quadrupole couplings", "method": {"name": "r²SCAN", "program": "dft", "known_error": "In our tests on 74 crystals, 83 quadrupole couplings of various elements lay typically 10% from the measured ones, and within 25% four times in five, though small ones can be far off."}, "notes": ["The gradients are for atoms at rest. Vzz is the tensor's principal value of largest size. A coupling is the size of eQVzz/h, for the isotope's tabulated quadrupole moment Q (Stone, IAEA, INDC(NDS)-0833, 2021). A site's number counts its element's sites in the structure's order.", "The remaining notes are on the crystal's structure and ground state.", "The gap in r²SCAN is typically 20 to 30% too narrow, by our tests."], "caution": "Some of these results are doubtful; see the notes after them.", "structure": {"cell": {"a": 5.351, "b": 8.794, "c": 16.792, "beta": 106.47}, "sites": [["K", "4e", 0.0016, 0.1433, 0.2721], ["K", "4e", 0.2128, 0.6734, 0.9768], ["Zn", "4e", 0.3822, 0.0296, 0.1296], ["S", "4e", 0.1828, 0.1111, 0.9285], ["S", "4e", 0.4119, 0.1167, 0.6782], ["O", "4e", 0.093, 0.6195, 0.6257], ["O", "4e", 0.1777, 0.1206, 0.0157], ["O", "4e", 0.2415, 0.03, 0.6091], ["O", "4e", 0.2966, 0.5375, 0.4122], ["O", "4e", 0.3064, 0.2247, 0.1779], ["O", "4e", 0.3185, 0.623, 0.8265], ["O", "4e", 0.3328, 0.2367, 0.9084], ["O", "4e", 0.3982, 0.0478, 0.7581]], "relaxed_in": "r²SCAN", "starting_structure": "a measured one from the Crystallography Open Database"}, "values": {"sites": {"K1": {"Vzz_1e21_V_per_m2": -1.35, "asymmetry": 0.47, "isotope": "39K", "quadrupole_coupling_size_MHz": 1.97, "highest_NQR_line_MHz": 1.02}, "K2": {"Vzz_1e21_V_per_m2": -1.41, "asymmetry": 0.89, "isotope": "39K", "quadrupole_coupling_size_MHz": 2.06, "highest_NQR_line_MHz": 1.16}, "Zn": {"Vzz_1e21_V_per_m2": 1.97, "asymmetry": 0.55, "Vzz_axis": "towards a neighbouring O", "isotope": "67Zn", "quadrupole_coupling_size_MHz": 5.81, "highest_NQR_line_MHz": 1.66}, "S1": {"Vzz_1e21_V_per_m2": -1.96, "asymmetry": 0.62, "isotope": "33S", "quadrupole_coupling_size_MHz": 3.29, "highest_NQR_line_MHz": 1.75}, "S2": {"Vzz_1e21_V_per_m2": -2.19, "asymmetry": 0.68, "isotope": "33S", "quadrupole_coupling_size_MHz": 3.67, "highest_NQR_line_MHz": 1.97}, "O1": {"Vzz_1e21_V_per_m2": 14.1, "asymmetry": 0.22, "isotope": "17O", "quadrupole_coupling_size_MHz": 8.74, "highest_NQR_line_MHz": 2.6}, "O2": {"Vzz_1e21_V_per_m2": 14.1, "asymmetry": 0.25, "isotope": "17O", "quadrupole_coupling_size_MHz": 8.75, "highest_NQR_line_MHz": 2.59}, "O3": {"Vzz_1e21_V_per_m2": 13.4, "asymmetry": 0.05, "isotope": "17O", "quadrupole_coupling_size_MHz": 8.31, "highest_NQR_line_MHz": 2.49}, "O4": {"Vzz_1e21_V_per_m2": 13.9, "asymmetry": 0.28, "isotope": "17O", "quadrupole_coupling_size_MHz": 8.58, "highest_NQR_line_MHz": 2.54}, "O5": {"Vzz_1e21_V_per_m2": 14.7, "asymmetry": 0.24, "isotope": "17O", "quadrupole_coupling_size_MHz": 9.1, "highest_NQR_line_MHz": 2.7}, "O6": {"Vzz_1e21_V_per_m2": 13.2, "asymmetry": 0.06, "isotope": "17O", "quadrupole_coupling_size_MHz": 8.17, "highest_NQR_line_MHz": 2.45}, "O7": {"Vzz_1e21_V_per_m2": 12.9, "asymmetry": 0.11, "isotope": "17O", "quadrupole_coupling_size_MHz": 8.0, "highest_NQR_line_MHz": 2.39}, "O8": {"Vzz_1e21_V_per_m2": 14.9, "asymmetry": 0.15, "isotope": "17O", "quadrupole_coupling_size_MHz": 9.21, "highest_NQR_line_MHz": 2.75}}}, "ground_state": {"method": "r²SCAN", "program": "dft", "energy_above_hull_meV_per_atom": 0, "magnetic_order": "none"}, "notes_on_the_results": {"notes": ["Where the asymmetry is near 1, Vzz's sign and axis say little."]}, "run_times": {"this_property": ["r²SCAN single point with electric field gradients (52 atoms, 60 k-points): 27 s on 16 vCPUs (AMD EPYC)."]}}